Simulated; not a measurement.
{"property": "core-level binding energies and their shifts (XPS)", "surface": "AlN(10-10), with one NH₂ on each top Al and one H on each top N", "species": "What this step leaves on the surface.", "step": "First ligand exchange, on AlN(10-10), with one NH₂ on each top Al and one H on each top N: AlCl₃ monomer binds at N–H and loses Cl as HCl", "equation": "N–H* + AlCl₃ → N–AlCl₂* + HCl", "notation": "A star marks what is bound to the surface. AlCl₃ arrives as a monomer. Such compounds can form dimers or chains, and the energies leave out what it takes to part those.", "molecules": ["AlCl₃, aluminium trichloride", "HCl, hydrogen chloride"], "structure_from": "r²SCAN+rVV10 in our DFT code relaxed it, after a search with a learned potential. Nothing here shows that the step occurs, and the product may have lower forms.", "series": ["Core levels after a step on several surfaces: AlCl₃ monomer binds at X–H and loses Cl as HCl, changing the surface", "Core levels after a step on AlN(10-10), with one NH₂ on each top Al and one H on each top N: MCl₃ binds at N–H and loses Cl as HCl, changing the central atom M", "Core levels after a step on AlN(10-10), with one NH₂ on each top Al and one H on each top N: AlL₃ binds at N–H and loses L as HL, changing the ligand L", "Core levels after a step on AlN(10-10), with one NH₂ on each top Al and one H on each top N: AlCl₃ monomer loses one Cl after another, the first as it arrives from the gas, changing the number of ligands already lost"], "slab": "The slab was cut from the bulk crystal, with 4 bilayers and the same ending on its back. That and the lowest 2 bilayers are held. The best arrangements from annealing with the learned potential PET-MAD-S were at most 0.01 eV lower in DFT. Here its cell has 49 Al, 60 N, 35 H and 2 Cl in all, on 0.93 nm², which makes 1.08 of the added species per nm².", "definition": "A binding energy is the energy that takes one electron out of that atom's core shell, with the other electrons relaxed and the nuclei held, as in the main line of an X-ray photoelectron spectrum (XPS). It counts from the clean face's vacuum level, with the substrate's own lines held where they are on the clean face, as spectra are aligned in practice. A measured spectrum counts from the sample's Fermi level, and so lies several eV lower, so it's the distances between the lines here, the substrate's included, that compare with one. A shift is this line less the other, so that a positive one is a higher binding energy. Its initial-state part is the change in the depth of the shell's Kohn–Sham level without a hole, and its final-state part is the rest, which is negative where the hole is better screened. Satellites, multiplets and vibrations are left out.", "method": "Plane-wave PAW DFT in VASP 6.6.1, in r²SCAN, HSE06 and PBEsol, all on that one structure, with a cutoff of 450 eV, real-space projectors, Gaussian smearing of 0.05 eV, the Γ point, and the Coulomb kernel cut off across the vacuum. The PAW files are Al_GW, N_GW, H and Cl_GW. Each energy is the difference of two self-consistent total energies, with and without the hole (ΔSCF). The hole is spherical and has no spin, and the rest of the core is frozen. The runs have no spin. The electron leaves the slab. Our own classical correction turns the thin slab, with a hole in every cell, into a thick solid with one hole. It treats the hole as a charge in a layered dielectric (after Komsa and Pasquarello, Phys. Rev. Lett. 110, 095505, 2013), whose permittivity is the slab's own answer to a field in r²SCAN. With a hole the bands' fillings are held, with few or no empty bands, so VASP's warnings of too few bands and of their order are expected. The energy is minimised until a step gains under 3 meV, or for at most 16 steps (twice, if those still gain over 30), in PBEsol from the ground state's orbitals, and then in each other functional from the last one's. That aims at the state which grows out of the ground state, though where the hole pulls an empty level down, electrons can drift into it. Charges are Bader's, from critic2, and count the hole's own. They're only a rough guide to a shift, since a hole makes its atom's basin swell, and the border between two atoms of one element moves easily. So a species' gain of Bader electrons overstates what the hole draws from the slab, most of all where its atom is bonded to the surface. A bond here is a distance within about 0.4 Å of the sum of two covalent radii. For H that is 0.3 Å, so a line's fragment may be named without an H that bridges to the surface.", "scale": "The calculation gives only differences, so each functional is made to match one measured line of each element, which no shift depends on: Al 2p3/2 at 72.7 eV from the Fermi level in aluminium (as given by Preobrajenski et al., 2021), with HSE06 made to match r²SCAN on AlCl3 gas instead; Cl 2p3/2 at 207.39 eV in HCl gas (as given by Beach, 1985); N 1s at 405.52 eV in NH3 gas (as given by Jana and Herbert, 2023). ", "known_errors": "Our lab check was on OH, water and small molecules on oxides, half of them on TiO₂. r²SCAN missed 14 measured shifts between two lines of one element in one sample by 0.30 eV on average, or 11% of their mean size (HSE06 by 0.31 eV and PBEsol by 0.29 eV), and by 1.1 at most, and had the right sign in 14 of the 14 of 0.2 eV or more. It missed 4 distances between lines of unlike elements by 0.34 eV on average, or 0.16% (HSE06 by 0.26 eV and PBEsol by 0.53 eV), and by 0.5 at most. That met our own marks. It had no case like this one, with such a species on this sort of substrate, so these values' errors may be larger. The scale of Al is set in a metallic crystal, and carries over to other materials less well. On such scales r²SCAN's binding energies of gases were off from measurements by -0.1 to +0.1 eV for Sn, -1.2 to -0.3 eV for Ti, -1.1 to -0.3 eV for Cr, +0.3 to +0.4 eV for Fe and +0.2 to +0.9 eV for Co (at most 0.3%), and no other element was tested. A distance between such a line and another element's has that error too, and shifts between like compounds should be surer. On the molecules by which we chose the PAW files, r²SCAN's shifts differed on average from those of all-electron PySCF, whose whole core relaxes, by 0.15 eV for Al (6%; 6 molecules; 0.09 eV in the final-state part alone), 0.09 eV for Cl (3%; 7 molecules; 0.03 eV in the final-state part alone) and 0.04 eV for N (1%; 8 molecules; 0.02 eV in the final-state part alone). In tests on a few insulators and semiconductors, a line moved by 0.03 eV on average and 0.16 at most with the holes twice as far apart, at the same coverage (21 holes, in PBEsol); by 0.03 eV on average and 0.10 at most with a thicker slab (9 holes, in PBEsol); by 0.01 eV on average and 0.08 at most with a finer k-mesh (15 holes, in PBEsol); by 0.03 eV on average and 0.13 at most with a cutoff of 600 eV and exact projectors (9 holes, in r²SCAN). Between our thin slabs of one compound, the distance of the substrate's own lines from each other varies by up to about 0.4 eV (0.7 in SrTiO₃). No shift of a surface species from a free molecule was checked against measurements, and such a one also has the error of the face's vacuum level. The lines are for this coverage, and include the field of the species in the other cells. In three PBEsol tests outside metals, a quarter of the coverage moved a line by 0.14 to 0.37 eV, or 14 to 27% of the species' change to the vacuum level. A line also depends on its structure: bonds 0.02 Å shorter moved one molecule's Hf 4f by 0.22 eV.", "substrate": {"about": "Its own lines are of a hole on one atom near the clean slab's middle, which is only 6 Å under its outermost atoms, moved by their initial-state shifts to the mean of that element's atoms there.", "binding_energy_eV": {"Al 2p3/2": {"r²SCAN": 77.44, "HSE06": 77.36, "PBEsol": 77.21}, "N 1s": {"r²SCAN": 400.87, "HSE06": 400.94, "PBEsol": 400.94}}, "electronic_permittivity_in_the_slab's_middle_in_r²SCAN": 4.1, "change_of_the_vacuum_level_from_the_clean_face's_in_r²SCAN_eV": 0.77}, "lines": [{"line": "Al 2p3/2", "atom": "Al1", "which_is": "Al in AlCl2, bonded to 2 Cl, and to 2 N of the surface", "atoms_like_it_with_itself": 1, "bond_lengths_ang": {"Cl": [2.16, 2.16], "surface N": [1.88, 1.9]}, "height_over_the_clean_face's_outermost_heavy_atom_ang": 0.1, "binding_energy_eV": {"r²SCAN": 78.87, "HSE06": 78.82, "PBEsol": 78.59}, "shifts": [{"from": "the substrate's own line", "eV": {"r²SCAN": 1.43, "HSE06": 1.45, "PBEsol": 1.39}, "initial-state_part_in_r²SCAN_eV": 1.1, "final-state_part_in_r²SCAN_eV": 0.33}, {"from": "free AlCl3's Al bonded to 3 Cl", "eV": {"r²SCAN": -3.77, "HSE06": -3.82, "PBEsol": -3.81}, "initial-state_part_in_r²SCAN_eV": -2.35, "final-state_part_in_r²SCAN_eV": -1.42}], "in_r²SCAN": {"bader_charge_without_and_with_the_hole_e": [2.4, 2.62], "species'_gain_of_bader_electrons_with_the_hole": 0.43, "correction_for_the_hole's_images_already_included_eV": 3.9}}, {"line": "Cl 2p3/2", "atom": "Cl2", "which_is": "Cl in AlCl2, bonded to Al", "atoms_like_it_with_itself": 2, "bond_lengths_ang": {"Al": [2.16]}, "hydrogen_bonds": ["accepted from N, 2.57 Å from the H", "accepted from N, 2.40 Å from the H", "accepted from N, 2.50 Å from the H"], "height_over_the_clean_face's_outermost_heavy_atom_ang": 1.3, "binding_energy_eV": {"r²SCAN": 203.53, "HSE06": 203.51, "PBEsol": 203.51}, "shifts": [{"from": "free AlCl3's Cl bonded to Al", "eV": {"r²SCAN": -2.9, "HSE06": -2.92, "PBEsol": -2.93}, "initial-state_part_in_r²SCAN_eV": -1.56, "final-state_part_in_r²SCAN_eV": -1.34}], "in_r²SCAN": {"bader_charge_without_and_with_the_hole_e": [-0.81, -0.01], "species'_gain_of_bader_electrons_with_the_hole": 0.18, "correction_for_the_hole's_images_already_included_eV": 4.06}}, {"line": "N 1s", "atom": "N3", "which_is": "surface N bonded to 2 H and Al, and to Al of the species", "atoms_like_it_with_itself": 1, "bond_lengths_ang": {"H": [1.03, 1.03], "Al": [1.89], "species Al": [1.9]}, "hydrogen_bonds": ["donated to N, 2.15 Å from the H", "donated to N, 2.13 Å from the H"], "height_over_the_clean_face's_outermost_heavy_atom_ang": 0.0, "binding_energy_eV": {"r²SCAN": 402.87, "HSE06": 402.93, "PBEsol": 402.79}, "shifts": [{"from": "the substrate's own line", "eV": {"r²SCAN": 2.0, "HSE06": 1.99, "PBEsol": 1.85}, "initial-state_part_in_r²SCAN_eV": 0.99, "final-state_part_in_r²SCAN_eV": 1.01}], "in_r²SCAN": {"bader_charge_without_and_with_the_hole_e": [-1.76, -1.51], "correction_for_the_hole's_images_already_included_eV": 3.84}}, {"line": "N 1s", "atom": "N4", "which_is": "surface N bonded to 3 Al, and to Al of the species", "atoms_like_it_with_itself": 1, "bond_lengths_ang": {"Al": [1.9, 1.9, 1.91], "species Al": [1.88]}, "height_over_the_clean_face's_outermost_heavy_atom_ang": -1.7, "binding_energy_eV": {"r²SCAN": 401.2, "HSE06": 401.28, "PBEsol": 401.27}, "shifts": [{"from": "the substrate's own line", "eV": {"r²SCAN": 0.34, "HSE06": 0.34, "PBEsol": 0.33}, "initial-state_part_in_r²SCAN_eV": 0.24, "final-state_part_in_r²SCAN_eV": 0.1}], "in_r²SCAN": {"bader_charge_without_and_with_the_hole_e": [-2.4, -1.78], "correction_for_the_hole's_images_already_included_eV": 3.69}}], "agreement_of_the_functionals": {"shifts_whose_sign_they_agree_on": 5, "shifts_whose_sign_they_disagree_on": 0, "their_mean_span": "0.06 eV, or 3% of the shifts' mean size"}, "clean_face's_top_atoms'_binding_energies_in_r²SCAN_eV": ["N bonded to 2 H and Al, 0.0 Å deep: 401.86", "Al bonded to 4 N, 1.7 Å deep: 77.46", "N bonded to H and 3 Al, 1.8 Å deep: 401.85", "N bonded to 4 Al, 2.7 Å deep: 400.91", "Al bonded to 4 N, 2.7 Å deep: 77.59"], "structure": {"about": "In Å, with z along the outward normal. The atoms with lines are numbered, and the rest of the species and the slab's nearest atoms follow.", "cell_ang": [[10.556, 0.0, 0.0], [-4.685, 8.773, 0.0], [0.0, 0.0, 25.0]], "atoms": ["Al1 0.00 0.00 0.00", "Cl2 1.74 0.41 1.22", "N3 -0.91 1.67 -0.10", "N4 0.24 -0.49 -1.80", "Cl -1.26 -1.29 1.19", "H -0.35 2.40 0.34", "H -1.83 1.59 0.34", "Al -1.21 2.22 -1.89", "Al -1.39 -0.69 -2.75", "Al 1.30 0.75 -2.76", "Al 1.14 -2.18 -1.83", "H 1.85 2.70 0.52", "H -3.24 -0.08 0.50", "H 3.66 -1.07 0.60", "H -2.63 -1.73 -0.95", "H 2.86 1.21 -0.95", "H -0.82 -3.91 0.53", "H 0.91 -2.87 0.61", "N -3.70 0.64 -0.04", "N 1.49 3.46 -0.04", "N -2.30 0.96 -2.76", "N 0.03 -3.40 -2.76", "N 2.77 -1.94 -2.76", "N 0.44 2.42 -2.76", "N -2.49 -1.98 -1.93", "N -2.09 3.87 -1.96", "N 2.99 0.95 -1.94", "N 1.55 -2.78 -0.16", "H -2.33 4.27 -1.04"]}, "run_times": ["the ground state of a slab in VASP, in PBEsol and then r²SCAN and then HSE06, with its answer to a field (146 atoms): 716 s on 16 vCPUs (AMD EPYC).", "a core hole of a slab in VASP, in PBEsol and then r²SCAN and then HSE06, 4 runs (146 atoms): 379 to 671 s each on 16 vCPUs (AMD EPYC)."]}